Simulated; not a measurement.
{"formula": "ZnGeAs2", "space_group": "I-42d", "property": "the elastic constants, and the bulk, shear and Young's moduli", "method": {"name": "small strains, starting from the crystal as relaxed in BLYP", "program": "our DFT code", "run_in": "BLYP", "as_run": ["Our DFT code strained the relaxed crystal, in BLYP."], "in_general": "The cell is strained slightly along each independent direction, its atoms are relaxed, and the elastic constants are read from the stresses, in the ground state's own method and magnetic order. The moduli are Hill's means for a dense polycrystal at 0 K. They say how a perfect crystal gives at first, and nothing of when it yields or breaks. Our DFT code, VASP or ABINIT gives the forces and stresses, and our own scripts fit the constants to them. Outside our DFT code they also relax the atoms, and they correct VASP's stress for its cutoff."}, "notes": ["Our DFT code strained the relaxed crystal, in BLYP."], "values": {"bulk_modulus_in_GPa": 49, "shear_modulus_in_GPa": 34, "Young's_modulus_in_GPa": 83}, "structure": {"cell": {"a": 5.869, "c": 11.599}, "sites": [["Zn", "4a", 0, 0, 0], ["Ge", "4b", 0, 0, 0.5], ["As", "8d", 0.2503, 0.25, 0.125]], "relaxed_in": "BLYP", "starting_structure": "a measured one from the Crystallography Open Database"}, "notes_on_the_results": {"notes": ["Elastic constants in GPa (atoms relaxed under strains of about 2%, x along a and y in the plane of a and b): C₁₁ = 81.4, C₁₂ = 32.2, C₁₃ = 32.9, C₃₃ = 80.8, C₄₄ = 43.7, C₆₆ = 42.5.", "A polycrystal, by Hill's mean: bulk modulus 48.8 GPa, shear modulus 34.3 GPa, Young's modulus 83.4 GPa, Poisson's ratio 0.22."]}, "run_times": {"this_calculation": ["Our DFT code, BLYP relaxation in a fixed cell for the elastic constants, 4 runs (8 atoms, 12×12×12 k-mesh): from 79 s (5 steps) to 4.1 min (4 steps) on 16 vCPUs (Intel Xeon), summing to 10 min."]}}